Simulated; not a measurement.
{"reaction": "RuH2(CO)4 + NH3 → RuH(NH2)(CO)4 + H2", "what": "Exchange of H in tetracarbonyldihydridoruthenium with NH3, in the gas", "ligands": {"CO": "carbonyl", "NH2": "amido"}, "about": "Each species is calculated as one uncharged molecule in vacuum, in its lowest form found, whatever its form in a real solid, liquid or vapour. Molecules are chosen to fill series, and some have never been made.", "method": {"program": "Our DFT code, in Gaussian basis sets, with all electrons and scalar relativity (X2C).", "structures": "Shapes, conformers and spins were searched with the learned potential OrbMol-v2. The lowest few of each spin were then relaxed in PBE0-D3(BJ), which also gave the harmonic vibrations. That used x2c-TZVPPall on C and H, and the energies' basis on other atoms.", "energies": "Single points on those structures, each with a search for lower electronic states, in x2c-TZVPPall (quadruple zeta from K on) with added diffuse functions, and with no counterpoise correction. Open shells are unrestricted, and so is a singlet where that lowers it. Each species has the spin that is lowest in ωB97M-V, which is the main method. ωB97M(2) is a double hybrid. Its second-order term can fail badly for a partly filled d shell, above all in the first row.", "CCSD(T)": "On restricted Hartree–Fock orbitals, in x2c-TZVPPall, plus MP2's change on going to x2c-QZVPPall with added diffuse functions. Hf to Hg instead have cc-pwCVTZ-PP and cc-pwCVQZ-PP, with core potentials. The valence is correlated, with any shells just under it, and the rest is frozen. It isn't extrapolated to a complete basis.", "ωB97M-V in PySCF": "A repeat in a second code, PySCF, on the same structures, in def2-TZVPPD, which has core potentials beyond Kr and otherwise no relativity.", "thermal_terms": "An ideal gas at 1 bar, of rigid rotors with PBE0-D3(BJ)'s unscaled harmonic vibrations. The entropy of modes under about 100 cm⁻¹ is damped by Grimme's formula. Only one conformer counts, so entropies and free energies of floppy molecules are rough. All the methods share these terms, and the spin–orbit shift.", "charges_and_bond_orders": "Intrinsic charges and spin populations come from our DFT code's own form of intrinsic atomic orbitals, and bond orders are Wiberg–Mayer indices in similar orbitals.", "spin_orbit_coupling": "Its shift is that of self-consistent two-component PBE0, in a triple-zeta basis with spin–orbit core potentials on heavy atoms. A light degenerate radical has its first-order lowering instead, and a free F, Cl or Br atom has its hydride's shift plus that lowering (an atom's from our DFT code's built-in PBE atom)."}, "check_against_measurements": "This reaction counts as unchecked, as the check had too few cases like it. On 30 measured exchange enthalpies (nearly all the mean, per ligand, of replacing all of a centre's halides, methyls or hydrides with HF or water), ωB97M-V is off by a mean of 5 kJ/mol (11%), and passes the marks that were set beforehand.", "check_of_the_search": "Of 139 random reactions that were searched again, with 2.5 times the effort and other random starts, 0 of 263 species and 2 of 32 saddles came out over 4 kJ/mol lower. The largest fall in a barrier was 41 kJ/mol (13%). The reaction enthalpies moved by a mean of 0.1 kJ/mol (0.04%). That leaves out 1 whose repeat hadn't ended.", "products_less_reactants": {"enthalpy_at_298_K_kJ_per_mol": {"ωB97M-V": 100.2, "PBE0-D3(BJ)": 102.7, "r²SCAN-D4": 90.9, "ωB97M(2)": 94.3, "CCSD(T)": 92.8, "ωB97M-V in PySCF": 100.7}, "agreement": "The 6 values agree on its sign. They span 12 kJ/mol, or 12% of ωB97M-V's.", "its_parts_kJ_per_mol": {"ωB97M-V electronic energy": 112.0, "spin–orbit shift": 0.0, "PBE0-D3(BJ) zero-point energy": -15.2, "heating to 298 K": 3.4}, "PBE0-D3(BJ)_entropy_at_298_K_J_per_mol_K": -18, "ωB97M-V_Gibbs_energy_at_1_bar_kJ_per_mol": {"298 K": 106, "500 K": 109, "700 K": 111}, "D3(BJ)_dispersion's_part_of_PBE0's_value_kJ_per_mol": -6.2}, "barrier": {"path": "One step, in the reactant's spin, in which one molecule of the co-reactant binds to the centre, and passes a hydrogen to the leaving ligand's donor atom. No other mechanism was searched, and one may be faster. Any complex of the two reactants isn't calculated here. Where a Lewis acid meets a base such as NH3 or H2O, the barrier from their complex can be higher by 100 kJ/mol or more.", "no_result": "In 48 tries the learned potential OrbMol-v2 found no saddle point that joins these reactants and products. That doesn't show that there is none."}, "species": [{"species": "RuH2(CO)4", "name": "tetracarbonyldihydridoruthenium", "formula": "C4H2O4Ru", "spin": "singlet", "spins_tried": ["singlet", "triplet", "quintet"], "starts_relaxed": {"by the learned potential": 26, "by DFT, until clearly higher": 3}, "in_PBE0-D3(BJ)": {"bonds_to_the_centre": [{"ligand": "H", "count": 2, "distances_Å": {"Ru–H": 1.634}, "bond_order": 0.55, "relaxed_force_constant_N_per_m": 222, "ligand's_intrinsic_charge_e": -0.18}, {"ligand": "CO", "count": 2, "distances_Å": {"Ru–C": 1.93}, "bond_order": 0.76, "relaxed_force_constant_N_per_m": 262, "ligand's_intrinsic_charge_e": -0.01}, {"ligand": "CO", "count": 2, "distances_Å": {"Ru–C": 1.964}, "bond_order": 0.72, "relaxed_force_constant_N_per_m": 230, "ligand's_intrinsic_charge_e": -0.05}], "angles_degrees": {"C–Ru–C": [97, 101, 158], "C–Ru–H": [82, 88, 171], "H–Ru–H": [82]}, "centre's_charge_e": {"intrinsic": 0.49, "Bader": 0.75}, "dipole_moment_D": 0.78, "highest_filled_level_eV": -8.29, "orbital_gap_eV": 7.05, "zero_point_energy_kJ_per_mol": 128.2, "entropy_at_298_K_J_per_mol_K": 413, "strongest_harmonic_infrared_bands_[cm⁻¹,km/mol]": [[709, 104], [768, 84], [797, 125], [2150, 2432], [2161, 597]], "atoms_Å": "Ru 0.000 0.000 0.000; H -0.359 0.771 -1.395; H -0.195 1.498 0.624; C -1.923 -0.015 0.160; O -3.050 0.070 0.222; C 1.757 0.697 -0.393; O 2.742 1.191 -0.651; C 0.168 -1.667 -1.024; O 0.250 -2.596 -1.667; C 0.398 -0.646 1.812; O 0.620 -0.959 2.878"}}, {"species": "NH3", "name": "ammonia", "formula": "H3N", "smiles": "N", "spin": "singlet"}, {"species": "RuH(NH2)(CO)4", "name": "amidotetracarbonylhydridoruthenium", "formula": "C4H3NO4Ru", "spin": "singlet", "spins_tried": ["singlet", "triplet", "quintet"], "starts_relaxed": {"by the learned potential": 36, "by DFT, until clearly higher": 5}, "in_PBE0-D3(BJ)": {"bonds_to_the_centre": [{"ligand": "H", "count": 1, "distances_Å": {"Ru–H": 1.63}, "bond_order": 0.57, "relaxed_force_constant_N_per_m": 221, "ligand's_intrinsic_charge_e": -0.18}, {"ligand": "NH2", "count": 1, "distances_Å": {"Ru–N": 2.121}, "bond_order": 0.53, "relaxed_force_constant_N_per_m": 189, "ligand's_intrinsic_charge_e": -0.41}, {"ligand": "CO", "count": 1, "distances_Å": {"Ru–C": 1.931}, "bond_order": 0.75, "relaxed_force_constant_N_per_m": 236, "ligand's_intrinsic_charge_e": 0.01}, {"ligand": "CO", "count": 1, "distances_Å": {"Ru–C": 1.955}, "bond_order": 0.69, "relaxed_force_constant_N_per_m": 206, "ligand's_intrinsic_charge_e": 0.05}, {"ligand": "CO", "count": 1, "distances_Å": {"Ru–C": 1.915}, "bond_order": 0.87, "relaxed_force_constant_N_per_m": 279, "ligand's_intrinsic_charge_e": -0.06}, {"ligand": "CO", "count": 1, "distances_Å": {"Ru–C": 1.982}, "bond_order": 0.68, "relaxed_force_constant_N_per_m": 200, "ligand's_intrinsic_charge_e": -0.02}], "angles_degrees": {"C–Ru–C": [96, 97, 98, 160], "C–Ru–H": [82, 87, 176], "C–Ru–N": [82, 85, 90, 173], "H–Ru–N": [86]}, "centre's_charge_e": {"intrinsic": 0.61, "Bader": 0.94}, "dipole_moment_D": 1.38, "highest_filled_level_eV": -6.47, "orbital_gap_eV": 4.82, "zero_point_energy_kJ_per_mol": 177.2, "entropy_at_298_K_J_per_mol_K": 457, "strongest_harmonic_infrared_bands_[cm⁻¹,km/mol]": [[578, 73], [604, 79], [2129, 889], [2157, 1142], [2172, 797]], "atoms_Å": "Ru 0.000 0.000 0.000; H -0.374 0.810 -1.364; N -1.736 -1.154 -0.386; H -2.355 -0.625 -0.988; H -2.262 -1.306 0.467; C -1.216 1.279 0.784; O -1.992 2.010 1.162; C 0.773 -1.267 -1.272; O 1.126 -1.988 -2.064; C 1.555 1.109 0.130; O 2.449 1.810 0.183; C 0.337 -1.077 1.629; O 0.521 -1.700 2.555"}}, {"species": "H2", "name": "hydrogen", "formula": "H2", "smiles": "[H][H]", "spin": "singlet"}], "run_times": ["search over shapes, conformers and spins, with the learned potential OrbMol-v2, 4 runs (2 to 13 atoms): 10 to 160 s each on 4 vCPUs (AMD EPYC).", "PBE0-D3(BJ) relaxations and vibrations, in our DFT code, 2 runs (11 to 13 atoms): 281 to 734 s each on 8 vCPUs (AMD EPYC).", "single points in four functionals, with PBE0's charges and bond orders, in our DFT code, 2 runs (11 to 13 atoms): 71 to 112 s each on 8 vCPUs (AMD EPYC).", "PBE0-D3(BJ) relaxations and vibrations, in our DFT code, 2 runs (2 to 4 atoms): 3 to 7 s each on 4 vCPUs (AMD EPYC).", "single points in four functionals, with PBE0's charges and bond orders, in our DFT code, 2 runs (2 to 4 atoms): 10 to 15 s each on 4 vCPUs (AMD EPYC).", "PBE0 single points without and with spin–orbit coupling, in our DFT code, 4 runs (2 to 13 atoms): 3 to 18 s each on 4 vCPUs (AMD EPYC).", "CCSD(T) in a triple-zeta basis, and MP2 in a quadruple-zeta one, in our DFT code, 2 runs (11 to 13 atoms): 128 to 312 s each on 16 vCPUs (AMD EPYC).", "CCSD(T) in a triple-zeta basis, and MP2 in a quadruple-zeta one, in our DFT code, 2 runs (2 to 4 atoms): 3 s each on 4 vCPUs (AMD EPYC).", "search for the saddle point, with the learned potential OrbMol-v2 (15 atoms): 529 s on 4 vCPUs (AMD EPYC)."]}